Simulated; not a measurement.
{"formula": "SrCoGe3", "space_group": "I4mm", "property": "plasma frequency and Fermi velocity", "method": {"name": "r²SCAN", "program": "The DFT code and BoltzTraP2 26.3.1", "known_error": "In our tests on 28 metals, its plasma frequencies missed the measured ones by 13% in the median and were mostly too high, most of all in the magnets Fe and FeSn, at 1.7 and 2.6 times the measured."}, "notes": ["BoltzTraP2 interpolated the bands from 180 irreducible k-points. The sums over the Fermi surface are at 300 K, without spin–orbit coupling. The plasma frequency is Drude's, unscreened. All electrons are taken to have one mean free path λ, which isn't calculated. Correlations that make electrons heavier are left out.", "The remaining notes are on the crystal's structure and ground state.", "r²SCAN puts the magnetic metals Cr, Fe and Co too low in energy beside many of their compounds, so one that has been made can seem unstable, most of all where that element is among its competing phases."], "values": {"plasma_frequency_eV": 3.63, "rms_fermi_velocity_1e5_m_per_s": 5.02, "resistivity_times_mean_free_path_1e-16_ohm_m2": 19.3, "lowest_plasma_frequency_eV": 3.24, "highest_plasma_frequency_eV": 4.29, "resistivity_times_mean_free_path_along_best_axis_1e-16_ohm_m2": 14.1, "resistivity_times_mean_free_path_along_worst_axis_1e-16_ohm_m2": 23.7}, "structure": {"cell": {"a": 4.353, "c": 9.904}, "sites": [["Sr", "2a", 0, 0, 0], ["Co", "2a", 0, 0, 0.3445], ["Ge", "2a", 0, 0, 0.5761], ["Ge", "4b", 0, 0.5, 0.2501]], "relaxed_in": "r²SCAN", "starting_structure": "a calculated one, made by putting other elements into a structure from the Materials Project or the Crystallography Open Database and relaxing it with the learned potential PET-OMat"}, "ground_state": {"method": "r²SCAN", "program": "dft", "energy_above_hull_meV_per_atom": 36, "magnetic_order": "none"}, "notes_on_the_results": {"notes": ["The plasma frequency is 3.24 eV in the ab plane and 4.29 along c, with a root mean square of 3.63. On their own k-mesh, these sums have 0.37 states per eV and atom at the Fermi level.", "The resistivity times λ is 23.7 × 10⁻¹⁶ Ω m² in the ab plane and 14.1 along c, with a harmonic mean of 19.3."]}, "run_times": {"this_property": ["r²SCAN single point with band energies, 3 runs (5 atoms, 512 k-points): from 13 s (bands at 89 k-points) to 23 s (bands at 320 k-points) on 4 vCPUs (AMD EPYC), summing to 53 s.", "BoltzTraP2, band interpolation and Boltzmann transport, 2 runs (5 atoms, 4 bands): 9 s (89 irreducible k-points) and 9 s (180 irreducible k-points) on 4 vCPUs (AMD EPYC).", "Together these used 4.7 vCPU-minutes."]}}